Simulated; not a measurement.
{"subject": "cubic BN with S on 6.25% of the N sites (5.3×10²¹ cm⁻³)", "series": ["Dopants on 6.25% of the N sites of cubic BN (5.3×10²¹ cm⁻³)", "S on N in cubic BN"], "host": {"name": "cubic BN", "space_group": "F-43m", "conventional_vectors_ang": {"a": [3.61, 0.0, 0.0], "b": [0.0, 3.61, 0.0], "c": [0.0, 0.0, 3.61]}, "about": "Its lattice was relaxed beforehand in our DFT code, with r²SCAN.", "conduction_edge_at": "X", "valence_edge_at": "Γ"}, "cell": {"about": "One neutral dopant in a periodic cell with the undoped lattice, so the dopants form an ordered array, all of them substitutional, with no pairs, clusters or compensating defects. It doesn't show whether so much can be dissolved, or how much of it would be active in a real sample. In particular, one neutral dopant can't form a negative DX centre by taking another's electron.", "formula": "B16N15S", "nearest_dopants_apart_ang": 6.3, "vectors_ang": [[-3.61, 3.61, 3.61], [3.61, -3.61, 3.61], [3.61, 3.61, -3.61]]}, "structure": {"method": "r²SCAN in VASP 6.6.1 (our patched build), on a k-mesh of 4×4×4, shifted off Γ, with our own optimiser. PBEsol first relaxed 6 starts with no symmetry in a cell of 64 atoms: the dopant on its site, with its neighbours moved out or in, with a bond broken in either of two ways, and shaken. r²SCAN then relaxed the lowest few there, each with the symmetry that it nearly had, and the best once more with no symmetry and a bond stretched. The lowest, and up to three others that might be lower at this concentration, were then relaxed in this cell. A form with less symmetry is taken only if it's lower by about 0.03 eV. In r²SCAN, a dopant whose valence differs from the replaced atom's began with a moment, and unless one is given lost it, or was lower without it. A hybrid's own relaxation, which wasn't run, might trap a carrier that this leaves free. On a k-mesh of 6×6×6, shifted off Γ, the best form's forces were large, so it was relaxed again there.", "site": "N site, beside 4 B", "point_group": "-43m", "keeps_the_site's_symmetry": true, "dopant's_move_ang": 0.0, "bonds_ang": ["B 1.779", "B 1.779", "B 1.779", "B 1.779"], "the_replaced_atom's_bonds_ang": ["B 1.563", "B 1.563", "B 1.563", "B 1.563"], "atoms_near_the_dopant_ang": ["S 0.000 0.000 0.000", "B -1.027 1.027 1.027", "B -1.027 -1.027 -1.027", "B 1.027 1.027 -1.027", "B 1.027 -1.027 1.027", "N 0.009 -1.832 1.832", "N 0.009 1.832 -1.832", "N -1.832 0.009 1.832", "N 1.832 1.832 -0.009", "N 1.832 -0.009 1.832", "N -1.832 1.832 0.009", "N -0.009 1.832 1.832", "N -0.009 -1.832 -1.832", "N 1.832 0.009 -1.832", "N 1.832 -1.832 0.009", "N -1.832 -0.009 -1.832", "N -1.832 -1.832 -0.009", "B -0.887 -0.887 2.715", "B 2.716 0.887 0.887", "B -0.887 2.715 -0.887", "B 0.887 -2.715 -0.887", "B 0.887 2.715 0.887", "B 0.887 0.887 2.715", "B 0.887 -0.887 -2.715", "B -0.887 -2.715 0.887", "B 2.715 -0.887 -0.887", "B -0.887 0.887 -2.715", "B -2.715 0.887 -0.887", "B -2.715 -0.887 0.887"]}, "lattice_strain": {"method": "r²SCAN in VASP 6.6.1 (our patched build): the doped cell's stress, less the undoped cell's and corrected for the plane waves' cutoff and the forces left on its atoms, over the host's stiffness. This is the strain that would free the cell, to first order, averaged over the dopant's orientations. It includes the free carriers' own effect. The bands below are at the undoped lattice, and the gap's further change is the undoped host's under this strain, in r²SCAN.", "known_error": "Against measured lattices, for 17 dopants in Si, Ge, diamond, GaAs, GaSb and two oxides, the median error in the strain over the dopants' density was 0.25 Å³, or 9%, with every sign right, which passed our check. In those oxides, Nb's in SrTiO₃ was 1% too large, and Sn's in In₂O₃ 37% too small. It has no layered host.", "mean_linear_strain_percent": 1.773, "linear_strain_over_the_dopants'_density_ang3": 3.34, "gap's_further_change_eV": -0.07}, "bands": {"method": "Each method is a self-consistent run in VASP 6.6.1 (our patched build) on the structure above, with a Gaussian smearing of 0.08 eV and no spin–orbit coupling. Our own script unfolds its orbitals by projecting them on the host's Bloch states. A doped cell's band edge is where most of the weight of the host's edge state has gone, so the dopant's own states may lie in the gap beyond it. Where the dopant splits degenerate states, an edge or valley is the mean of those that fold onto one k-point of the cell. Changes are from the same cell with no dopant, and an edge's own shift is against the mean potential at the cores of the host's atoms beyond the dopant's neighbours. A share on an atom is that of the weight within all the atoms' spheres. Carriers count as free where over half of their orbital (or 35%, if that gives a whole number of them) lies on the host's few states nearest the edge, or nearly all on its nearest dozen, and the edge itself holds some. Two filled orbitals that share one such state evenly count as one. The plane waves reach 430 eV, with the PAW files B_GW, N_GW and S_GW. The undoped host's Fermi surface for that many carriers comes from fine k-meshes of its primitive cell, in the same method, at 0 K, and gives the rigid bands' values. The unfolded band's shift and slope at 2 pairs of k-points then give the values with the dopant, and those with the same carriers in a uniform background in its place. Those points lie away from the array's Bragg planes, on HSE06's surface for the nearest of 0.5, 1, 2 or 3 carriers in the cell. An ordered array also slows an orbital just by mixing in the host's states that it folds nearby, as a random alloy wouldn't. So the slope is divided by that which the same mixture of up to 14 of the nearest would have in the rigid bands. The Fermi level and the edges keep the array's repulsion between those states, except among nearly level ones, whose mean is taken. The optical mass is ne²/ε₀ωp², with ωp unscreened, so a measured plasma edge lies lower by about √ε∞. It has no enhancement by phonons. None of these functionals has the carriers' dynamical screening, which narrows a real doped crystal's gap, and only the hybrid has part of their exchange. The array folds host states near the conduction edge onto each other, and the dopant's self-consistent potential mixes them. The scattering potential is the root-mean-square matrix element between those that first become nearly level, about 0.00 eV from the edge and 1.74 Å⁻¹ apart, times the cell's volume. Where a second band is nearly level at the same wavevector, the mean includes the element with it too, which may be zero by symmetry. In the Born approximation the rate of scattering between them goes as its square. It isn't a mobility, and says nothing of scattering between other states. It's left out where the dopant mixes them strongly with further levels. Levels are from the doped cell's valence edge, and their ranges are over the k-points that were run. The dopant's own are the states with over a quarter of their weight on it, within the energies that were looked at.", "known_error": "The masses missed our check against measured plasma energies: for 10 pairs of host and dopant, HSE06's median error was 32%, and the meta-GGAs' 19 to 34%. In HSE06, Mo in In₂O₃ got no mass, and counts as a miss. P in Ge was within 1%, Sn in In₂O₃ about 10% too light, C in GaAs 45% too heavy, and Nb in SrTiO₃ 65% too light. Two labs' masses for Al in ZnO themselves differ by a factor of 1.8. The rise of the absorption edge, or of the Fermi level over the valence edge, missed our check: for 10 donors in oxides and GaN, HSE06's was always above the measured one, by a median of 0.24 eV, or 82%, and the meta-GGAs' by 0.23 to 0.29 eV. It had the right order in 39 of the 41 pairs of one lab's samples that differ by over 0.05 eV. The gap's narrowing by carriers missed our check: for Si in β-Ga₂O₃ and Zn in GaAs, HSE06 gave only about 12% of that inferred from measurements, and the meta-GGAs about 5%. In our tests on F in ZnO and Al in Si, a cutoff of 620 eV with finer grids moved the meta-GGAs' change of gap, Fermi level and mass by at most 1%. For Al in 54 atoms of Si, a finer k-mesh moved HSE06's by 3%, 1% and under 1%. The array's shape matters. For 147 dopants in two shapes of cell, scaled to one concentration, r²SCAN's change of gap differed by a median of 0.012 eV (28% of it), and for one in ten by over 0.04 eV, or more than its own size. Between two shapes of cell, for 120 donors and acceptors in r²SCAN, the dopant's effect on the Fermi level differed by a median of 0.006 eV (2% of its depth), and for one in ten by over 0.04 eV (9%). Its effect on the mass differed by under 4% of the mass for nine in ten.", "HSE06, a screened hybrid": {"k_mesh": "3×3×3, through Γ", "spin": "It was run without spin.", "outcome": "Each dopant gives 1 free electron to the host's conduction band, or 5.3×10²¹ cm⁻³.", "undoped_gap_eV": 5.787, "gap_change_eV": -0.605, "conduction_edge": {"shift_eV": -0.546, "weight_kept_percent": 98, "on_the_dopant_percent": 12.0, "split_between": [{"shift_eV": -0.757, "weight_percent": 32}, {"shift_eV": -0.443, "weight_percent": 66}]}, "valence_edge": {"shift_eV": 0.059, "weight_kept_percent": 95, "on_the_dopant_percent": 8.8}, "free_electrons": {"with_the_dopant": {"fermi_level_above_the_conduction_edge_eV": 1.1, "fermi_level_above_the_valence_edge_eV": 6.282, "optical_mass_in_electron_masses": 0.477, "unscreened_plasma_energy_eV": 3.92}, "undoped_in_a_uniform_background": {"gap_change_eV": -0.188, "fermi_level_above_the_conduction_edge_eV": 1.209, "optical_mass_in_electron_masses": 0.452, "unscreened_plasma_energy_eV": 4.03}, "undoped_with_rigid_bands": {"fermi_level_above_the_conduction_edge_eV": 1.16, "optical_mass_in_electron_masses": 0.467, "unscreened_plasma_energy_eV": 3.96, "states_at_the_fermi_level_per_eV_cm3": 7.8e+21}}, "band_at_the_fermi_surface": {"slope_over_the_undoped_band's": 0.98, "at_each_pair_of_k_points": [0.96, 1.0], "with_only_the_seven_nearest_put_down_to_the_array": 0.97, "with_the_array's_own_slowing": 0.96, "weight_kept_percent": 92, "on_the_dopant_percent": 13.0, "mostly_in_its_shell": "d", "on_the_replaced_atom_when_undoped_percent": 2.2}, "scattering_potential_for_electrons_eV_ang3": 20.0, "dopant's_own_levels": [{"shell": "d", "lies": "in the conduction band", "mean_eV": 8.46, "range_eV": [8.26, 8.74], "filled_percent": 0, "on_the_dopant_percent": 33}], "energies_looked_at_eV": [0.0, 8.7], "notes": ["The dopant's effect on the Fermi level's depth is uncertain, as another method's note shows."]}, "r²SCAN, a meta-GGA": {"k_mesh": "6×6×6, shifted off Γ", "spin": "It was run without spin.", "outcome": "Each dopant gives 1 free electron to the host's conduction band, or 5.3×10²¹ cm⁻³.", "undoped_gap_eV": 4.99, "gap_change_eV": -0.469, "conduction_edge": {"shift_eV": -0.418, "weight_kept_percent": 98, "on_the_dopant_percent": 12.0, "split_between": [{"shift_eV": -0.557, "weight_percent": 32}, {"shift_eV": -0.35, "weight_percent": 66}]}, "valence_edge": {"shift_eV": 0.051, "weight_kept_percent": 95, "on_the_dopant_percent": 8.5}, "free_electrons": {"with_the_dopant": {"fermi_level_above_the_conduction_edge_eV": 1.027, "fermi_level_above_the_valence_edge_eV": 5.548, "optical_mass_in_electron_masses": 0.512, "unscreened_plasma_energy_eV": 3.79}, "undoped_in_a_uniform_background": {"gap_change_eV": -0.047, "fermi_level_above_the_conduction_edge_eV": 1.132, "optical_mass_in_electron_masses": 0.478, "unscreened_plasma_energy_eV": 3.92}, "undoped_with_rigid_bands": {"fermi_level_above_the_conduction_edge_eV": 1.126, "optical_mass_in_electron_masses": 0.48, "unscreened_plasma_energy_eV": 3.91, "states_at_the_fermi_level_per_eV_cm3": 8e+21}, "rigid_bands'_change_with_spin_orbit_coupling": {"fermi_level's_depth_eV": 0.0, "optical_mass_percent": 0}}, "band_at_the_fermi_surface": {"slope_over_the_undoped_band's": 0.94, "at_each_pair_of_k_points": [0.92, 0.96], "with_only_the_seven_nearest_put_down_to_the_array": 0.93, "with_the_array's_own_slowing": 0.92, "weight_kept_percent": 91, "on_the_dopant_percent": 13.0, "mostly_in_its_shell": "d", "on_the_replaced_atom_when_undoped_percent": 2.2}, "scattering_potential_for_electrons_eV_ang3": 13.0, "dopant's_own_levels": [{"shell": "d", "lies": "in the conduction band", "mean_eV": 7.55, "range_eV": [7.32, 7.81], "filled_percent": 0, "on_the_dopant_percent": 34}], "energies_looked_at_eV": [0.0, 8.0], "notes": ["The dopant's effect on the Fermi level's depth is uncertain. Against the uniform background it's -0.10 eV by the sampled k-points, but -0.03 eV by the two cells' own k-meshes, of a depth of 1.03 eV."]}, "TASK, a meta-GGA made for band gaps": {"k_mesh": "6×6×6, shifted off Γ", "spin": "It was run without spin.", "outcome": "Each dopant gives 1 free electron to the host's conduction band, or 5.3×10²¹ cm⁻³.", "undoped_gap_eV": 5.445, "gap_change_eV": -0.588, "conduction_edge": {"shift_eV": -0.503, "weight_kept_percent": 98, "on_the_dopant_percent": 13.0, "split_between": [{"shift_eV": -0.64, "weight_percent": 32}, {"shift_eV": -0.436, "weight_percent": 66}]}, "valence_edge": {"shift_eV": 0.085, "weight_kept_percent": 95, "on_the_dopant_percent": 9.0}, "free_electrons": {"with_the_dopant": {"fermi_level_above_the_conduction_edge_eV": 1.097, "fermi_level_above_the_valence_edge_eV": 5.954, "optical_mass_in_electron_masses": 0.483, "unscreened_plasma_energy_eV": 3.89}, "undoped_in_a_uniform_background": {"gap_change_eV": -0.117, "fermi_level_above_the_conduction_edge_eV": 1.211, "optical_mass_in_electron_masses": 0.45, "unscreened_plasma_energy_eV": 4.04}, "undoped_with_rigid_bands": {"fermi_level_above_the_conduction_edge_eV": 1.193, "optical_mass_in_electron_masses": 0.456, "unscreened_plasma_energy_eV": 4.01, "states_at_the_fermi_level_per_eV_cm3": 7.5e+21}}, "band_at_the_fermi_surface": {"slope_over_the_undoped_band's": 0.94, "at_each_pair_of_k_points": [0.92, 0.96], "with_only_the_seven_nearest_put_down_to_the_array": 0.94, "with_the_array's_own_slowing": 0.92, "weight_kept_percent": 91, "on_the_dopant_percent": 14.0, "mostly_in_its_shell": "d", "on_the_replaced_atom_when_undoped_percent": 2.1}, "scattering_potential_for_electrons_eV_ang3": 13.0, "dopant's_own_levels": [{"shell": "d", "lies": "in the conduction band", "mean_eV": 8.04, "range_eV": [7.71, 8.33], "filled_percent": 0, "on_the_dopant_percent": 34}], "energies_looked_at_eV": [0.0, 8.4], "notes": ["The dopant's effect on the Fermi level's depth is uncertain. Against the uniform background it's -0.11 eV by the sampled k-points, but -0.03 eV by the two cells' own k-meshes, of a depth of 1.10 eV."]}, "LAK, a meta-GGA made for gaps and bonding": {"k_mesh": "6×6×6, shifted off Γ", "spin": "It was run without spin.", "outcome": "Each dopant gives 1 free electron to the host's conduction band, or 5.3×10²¹ cm⁻³.", "undoped_gap_eV": 5.528, "gap_change_eV": -0.554, "conduction_edge": {"shift_eV": -0.495, "weight_kept_percent": 98, "on_the_dopant_percent": 13.0, "split_between": [{"shift_eV": -0.649, "weight_percent": 32}, {"shift_eV": -0.42, "weight_percent": 66}]}, "valence_edge": {"shift_eV": 0.058, "weight_kept_percent": 96, "on_the_dopant_percent": 8.4}, "free_electrons": {"with_the_dopant": {"fermi_level_above_the_conduction_edge_eV": 0.987, "fermi_level_above_the_valence_edge_eV": 5.962, "optical_mass_in_electron_masses": 0.522, "unscreened_plasma_energy_eV": 3.75}, "undoped_in_a_uniform_background": {"gap_change_eV": -0.099, "fermi_level_above_the_conduction_edge_eV": 1.112, "optical_mass_in_electron_masses": 0.481, "unscreened_plasma_energy_eV": 3.9}, "undoped_with_rigid_bands": {"fermi_level_above_the_conduction_edge_eV": 1.097, "optical_mass_in_electron_masses": 0.487, "unscreened_plasma_energy_eV": 3.88, "states_at_the_fermi_level_per_eV_cm3": 8.2e+21}}, "band_at_the_fermi_surface": {"slope_over_the_undoped_band's": 0.93, "at_each_pair_of_k_points": [0.91, 0.95], "with_only_the_seven_nearest_put_down_to_the_array": 0.92, "with_the_array's_own_slowing": 0.91, "weight_kept_percent": 90, "on_the_dopant_percent": 14.0, "mostly_in_its_shell": "d", "on_the_replaced_atom_when_undoped_percent": 2.0}, "scattering_potential_for_electrons_eV_ang3": 14.0, "dopant's_own_levels": [{"shell": "d", "lies": "in the conduction band", "mean_eV": 7.85, "range_eV": [7.59, 8.15], "filled_percent": 0, "on_the_dopant_percent": 34}], "energies_looked_at_eV": [0.0, 8.5], "notes": ["The dopant's effect on the Fermi level's depth is uncertain. Against the uniform background it's -0.13 eV by the sampled k-points, but -0.05 eV by the two cells' own k-meshes, of a depth of 0.99 eV."]}, "agreement": "The methods agree on the number of free carriers. At the undoped lattice the gap narrows in HSE06, r²SCAN, TASK and LAK. Against the rigid bands', the optical mass changes by no more than 8% in HSE06, r²SCAN, TASK and LAK."}, "run_times": ["PBEsol relaxation of a doped cell in VASP, 6 runs (64 atoms): 123 to 195 s each on 8 vCPUs (AMD EPYC, Intel Xeon).", "r²SCAN relaxation of a doped cell in VASP, 3 runs (32 to 64 atoms): 143 to 406 s each on 8 vCPUs (AMD EPYC).", "r²SCAN relaxation of a doped cell in VASP (64 atoms): 1,676 s on 32 vCPUs (AMD EPYC).", "r²SCAN bands of the doped cell in VASP, 2 runs (32 atoms): 161 s each on 8 vCPUs (AMD EPYC, Intel Xeon).", "r²SCAN stress of the doped cell in VASP, 2 runs (32 atoms): 158 to 183 s each on 8 vCPUs (Intel Xeon).", "r²SCAN stress of the undoped cell in VASP (32 atoms): 219 s on 8 vCPUs (AMD EPYC).", "r²SCAN bands of the undoped cell in VASP (32 atoms): 107 s on 8 vCPUs (Intel Xeon).", "r²SCAN bands of the undoped cell with carriers in a uniform background in VASP (32 atoms): 138 s on 8 vCPUs (AMD EPYC).", "TASK bands of the doped cell in VASP (32 atoms): 272 s on 8 vCPUs (Intel Xeon).", "TASK bands of the undoped cell in VASP (32 atoms): 107 s on 8 vCPUs (Intel Xeon).", "TASK bands of the undoped cell with carriers in a uniform background in VASP (32 atoms): 108 s on 8 vCPUs (Intel Xeon).", "LAK bands of the doped cell in VASP (32 atoms): 143 s on 8 vCPUs (Intel Xeon).", "LAK bands of the undoped cell in VASP (32 atoms): 92 s on 8 vCPUs (Intel Xeon).", "LAK bands of the undoped cell with carriers in a uniform background in VASP (32 atoms): 123 s on 8 vCPUs (AMD EPYC).", "HSE06 bands of the doped cell in VASP (32 atoms): 480 s on 16 vCPUs (AMD EPYC).", "HSE06 bands of the undoped cell in VASP (32 atoms): 247 s on 16 vCPUs (Intel Xeon).", "HSE06 bands of the undoped cell with carriers in a uniform background in VASP (32 atoms): 372 s on 16 vCPUs (AMD EPYC)."]}